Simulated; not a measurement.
{"material": "amorphous SiO₂/largely crystalline HfO₂ with an oxide layer of 75% Te and 25% Sr", "family": "dipole layers between amorphous silica and largely crystalline hafnia", "design": {"dopant": "Sr", "codopant": "Te", "share": 75}, "added_cations_1e14_per_cm2": {"Sr": 1.81, "Te": 5.44}, "method": "Learned potentials made this structure. NEP89 quenched the two films, and PET-MAD relaxed them, and then, with every mass set to 25 u, melted the middle of the stack at 5000 K, held it at 3200 K for 4.5 ps, cooled it to 1400 K in 9 ps and then to 100 K, and relaxed it. r²SCAN at 500 eV (PAW, Γ point, dipole correction) then relaxed it for up to 12 steps, towards 0.12 eV/Å. Atoms tagged 0 stayed where the potentials put them, and those tagged 2 moved as one body. The undoped stacks' and crystalline oxides' values were calculated beforehand in the DFT code, with the same PAW files. A threshold shift is the vacuum step of a blank, which is the same stack with a layer of HfO₂, less this stack's.", "check_against_measurements": "This method missed its check: for six elements, differences between mean shifts were 0.32 V off, where 0.25 was allowed and predicting no change gives 0.44. That supports a large change's direction, and not its size. The other quantities are unchecked. Measured with Sr alone, in other stacks: the most negative of five caps of unknown dose (Kirsch et al., Applied Physics Letters, 2008), whose shifts were 0.25 to 0.6 V in size (Sivasubramani et al., VLSI Symposium 2007). No measured shift was compared for Te.", "limits": "There is no silicon channel, gate metal or fixed charge, and the layer was put at the interface by hand. The potentials have no explicit long-range electrostatics. PET-MAD's energies favour large dipoles more than r²SCAN's do, so it probably exaggerates differences between layers. The slab's free faces can set its gap. The melt's height is fixed by an assumed volume for each oxide, which the added thickness mostly repeats.", "note": "This is one small glass. Its step scatters from glass to glass by 0.6 to 1.2 V, depending on the layer, so only the mean of many is a prediction. A state's shares are as the DFT code divides it among the atoms, and another division would give other shares.", "zero_of_the_shifts": "The blank only adds HfO₂ to HfO₂, which should shift nothing, yet its vacuum step lies 0.26 ± 0.05 V from that of the stack with no layer, for an unknown cause. So the zero of these shifts is unsure by about that much, and those from the blank were mostly more negative than the measured ones.", "threshold_shift_of_all_cells_V": {"mean": -0.873, "standard_error": 0.079, "cells": 127, "mean_from_the_stack_with_no_layer": -0.61}, "r2SCAN": {"vacuum_step_hafnia_less_silica_eV": -0.818, "slab_gap_eV": 3.51, "highest_filled_state_shares": {"O": 0.74, "Si": 0.01, "Hf": 0.02, "Te": 0.23, "Sr": 0.0}, "lowest_empty_state_shares": {"O": 0.47, "Si": 0.0, "Hf": 0.02, "Te": 0.5, "Sr": 0.0}, "threshold_shift_V": 0.044, "largest_force_left_eV_per_angstrom": 0.208, "dopants": {"Sr": {"effective_coordination_number": 5.93, "oxygen_bond_angstrom": 2.551, "share_of_its_oxygens_on_Si": 0.36, "share_of_its_oxygens_on_Hf": 0.55}, "Te": {"effective_coordination_number": 3.4, "oxygen_bond_angstrom": 1.947, "share_of_its_oxygens_on_Si": 0.26, "share_of_its_oxygens_on_Hf": 0.47}}, "Si_O_Si_bridges": 44, "oxygens_on_one_Si": 8, "O_O_bonds": 0}, "structure_from_the_learned_potentials": {"cell_angstrom": [10.5, 10.5, 30.0], "elements": "O O O O O O Si O O O O Si O Si O O O O O O Si Si O O O Si O O Si Si O O Si O O O Si Si O O O Si O Si O Si O O O O O Si Si Si O O Si Si O Si O Si O Si O O O Si O O O Si O O O Hf O O O Hf Hf Hf O O O Hf Hf O O O O O O O O O O O Hf O O Hf O Hf O Hf O O Hf Hf O O Hf O O Hf Hf Hf O O O O O Hf Hf Hf O O O O O O Hf O O O Hf Hf O O Hf Hf O O Te Te O O O O O O O O Sr O O Sr O O Te Te Te O O Te", "tags": "1000110101101101010001000110101111010011010010111001100011011011001000101211222212112122121222211111122121122121211221122221211112122112111222121111111111111111111111", "positions_angstrom": [[0.076, 4.947, 13.143], [0.661, 9.747, 8.351], [6.392, 0.08, 6.087], [7.056, 6.276, 7.976], [8.782, 0.566, 11.525], [6.709, 4.446, 10.032], [3.548, 4.322, 8.598], [0.06, 7.491, 10.538], [1.014, 5.761, 5.728], [1.733, 9.414, 10.871], [9.786, 2.719, 14.758], [2.032, 4.522, 6.027], [4.26, 5.986, 14.22], [6.074, 9.091, 9.985], [0.21, 8.219, 6.233], [8.336, 1.935, 9.53], [8.786, 9.761, 7.076], [4.96, 6.674, 11.709], [6.623, 9.384, 8.501], [3.448, 2.837, 9.246], [7.683, 5.137, 8.907], [3.968, 6.917, 10.516], [4.848, 4.446, 7.629], [6.923, 8.059, 6.151], [3.56, 4.6, 5.376], [10.324, 6.119, 9.723], [5.588, 4.403, 12.516], [0.083, 6.417, 8.14], [1.518, 10.349, 9.59], [8.781, 2.547, 8.101], [6.968, 8.237, 11.05], [2.183, 3.658, 12.436], [1.264, 8.015, 11.446], [4.63, 8.277, 9.833], [0.452, 0.403, 5.973], [10.219, 2.839, 11.657], [10.4, 6.648, 6.53], [6.131, 1.59, 6.654], [0.704, 4.952, 10.478], [0.859, 8.037, 13.027], [1.228, 3.154, 5.578], [0.702, 4.088, 11.89], [7.602, 1.926, 7.213], [0.953, 1.858, 6.54], [10.165, 9.514, 14.903], [5.069, 4.354, 6.022], [8.762, 5.83, 9.891], [2.553, 7.074, 11.311], [6.724, 2.309, 11.564], [2.431, 1.623, 7.149], [10.278, 2.245, 7.594], [10.293, 1.225, 11.575], [7.506, 1.177, 10.732], [3.51, 1.493, 8.341], [5.62, 2.829, 5.702], [5.017, 1.381, 7.807], [7.198, 8.112, 12.652], [6.8, 3.903, 11.586], [8.871, 6.285, 6.043], [5.331, 5.919, 13.079], [0.643, 1.057, 10.185], [7.275, 6.494, 6.385], [6.777, 6.696, 13.352], [9.98, 8.273, 13.93], [2.263, 4.556, 7.639], [8.531, 4.134, 7.969], [6.28, 0.123, 10.536], [10.399, 9.663, 6.906], [6.222, 5.468, 5.63], [3.064, 0.186, 9.15], [3.731, 5.606, 9.584], [7.186, 9.444, 6.966], [6.356, 9.328, 13.431], [4.058, 10.364, 24.612], [7.549, 9.389, 20.81], [9.306, 8.349, 20.514], [9.294, 2.718, 22.61], [7.554, 7.924, 24.567], [7.56, 10.367, 24.615], [5.805, 3.965, 24.195], [5.861, 3.0, 20.397], [7.556, 1.307, 23.09], [9.202, 9.682, 18.875], [7.548, 1.589, 20.992], [4.055, 2.671, 24.562], [0.285, 0.906, 14.898], [4.06, 6.552, 23.089], [9.307, 0.188, 22.801], [4.071, 4.079, 20.716], [4.054, 5.115, 24.62], [0.53, 9.411, 20.591], [2.3, 2.711, 22.609], [0.56, 5.111, 24.624], [9.302, 7.965, 22.609], [5.809, 0.188, 22.797], [2.388, 6.943, 19.054], [5.877, 9.68, 18.914], [7.011, 0.721, 15.735], [2.255, 2.993, 20.459], [9.357, 6.973, 19.031], [8.191, 4.341, 12.338], [5.809, 9.217, 24.187], [5.803, 2.715, 22.606], [4.078, 5.606, 19.382], [7.555, 5.116, 24.624], [9.356, 3.037, 20.492], [2.32, 4.048, 15.289], [0.55, 2.669, 24.565], [9.304, 3.966, 24.199], [5.868, 8.193, 20.465], [5.808, 5.436, 22.805], [4.086, 9.384, 20.6], [7.557, 6.555, 23.094], [4.118, 6.847, 20.982], [6.109, 1.74, 18.845], [2.31, 9.214, 24.187], [0.561, 6.549, 23.092], [7.594, 0.374, 19.374], [2.323, 4.476, 18.878], [2.316, 7.96, 22.602], [7.549, 2.673, 24.567], [4.064, 7.922, 24.56], [9.308, 5.439, 22.812], [2.25, 8.314, 20.489], [4.056, 1.302, 23.087], [0.625, 5.672, 19.322], [0.56, 6.895, 20.962], [7.554, 6.818, 20.87], [9.432, 4.443, 18.959], [0.565, 7.92, 24.559], [7.558, 4.112, 20.626], [2.308, 5.433, 22.802], [9.308, 9.218, 24.192], [0.616, 4.167, 20.77], [9.917, 6.939, 14.882], [0.558, 10.36, 24.618], [7.541, 5.575, 19.141], [0.467, 0.435, 18.99], [4.047, 1.517, 20.764], [2.305, 0.185, 22.798], [0.556, 1.301, 23.092], [2.306, 3.965, 24.195], [0.524, 1.594, 20.91], [5.809, 7.964, 22.602], [3.211, 2.943, 14.097], [8.864, 4.334, 14.141], [0.38, 0.854, 16.927], [7.414, 8.469, 15.939], [7.077, 3.322, 14.575], [0.426, 5.958, 17.146], [0.453, 0.639, 12.886], [4.669, 2.446, 15.857], [5.776, 4.431, 18.842], [8.768, 8.324, 12.897], [1.933, 6.216, 14.523], [2.306, 9.765, 18.924], [1.987, 1.88, 18.843], [0.921, 3.282, 17.093], [5.768, 6.879, 18.959], [8.051, 5.882, 17.059], [4.074, 0.244, 19.16], [6.471, 2.572, 16.215], [9.424, 7.169, 16.88], [9.226, 1.712, 18.986], [2.219, 1.467, 14.768], [6.088, 9.526, 15.348]]}, "structure_after_r2SCAN": {"cell_angstrom": [10.5, 10.5, 30.0], "elements": "O O O O O O Si O O O O Si O Si O O O O O O Si Si O O O Si O O Si Si O O Si O O O Si Si O O O Si O Si O Si O O O O O Si Si Si O O Si Si O Si O Si O Si O O O Si O O O Si O O O Hf O O O Hf Hf Hf O O O Hf Hf O O O O O O O O O O O Hf O O Hf O Hf O Hf O O Hf Hf O O Hf O O Hf Hf Hf O O O O O Hf Hf Hf O O O O O O Hf O O O Hf Hf O O Hf Hf O O Te Te O O O O O O O O Sr O O Sr O O Te Te Te O O Te", "tags": "1000110101101101010001000110101111010011010010111001100011011011001000101211222212112122121222211111122121122121211221122221211112122112111222121111111111111111111111", "positions_angstrom": [[0.371, 4.898, 13.028], [0.661, 9.747, 8.351], [6.392, 0.08, 6.087], [7.056, 6.276, 7.976], [8.705, 0.583, 11.488], [6.743, 4.492, 10.089], [3.548, 4.322, 8.598], [0.236, 7.321, 10.594], [1.014, 5.761, 5.728], [1.814, 9.33, 10.789], [10.291, 2.776, 14.68], [2.032, 4.522, 6.027], [4.454, 6.417, 14.119], [6.077, 9.218, 9.998], [0.21, 8.219, 6.233], [8.329, 2.012, 9.548], [8.786, 9.761, 7.076], [5.255, 6.534, 11.516], [6.623, 9.384, 8.501], [3.448, 2.837, 9.246], [7.683, 5.137, 8.907], [4.123, 6.896, 10.491], [4.848, 4.446, 7.629], [6.923, 8.059, 6.151], [3.56, 4.6, 5.376], [10.366, 6.036, 9.703], [5.907, 4.564, 12.787], [0.083, 6.417, 8.14], [1.531, 10.32, 9.58], [8.781, 2.547, 8.101], [7.027, 8.519, 11.114], [2.35, 3.45, 12.124], [1.448, 7.933, 11.425], [4.683, 8.328, 9.872], [0.452, 0.403, 5.973], [10.277, 2.757, 11.723], [10.4, 6.648, 6.53], [6.131, 1.59, 6.654], [0.736, 4.783, 10.328], [1.096, 8.047, 12.996], [1.228, 3.154, 5.578], [0.843, 3.97, 11.76], [7.602, 1.926, 7.213], [0.953, 1.858, 6.54], [10.513, 9.482, 14.925], [5.069, 4.354, 6.022], [8.789, 5.849, 9.863], [2.774, 7.041, 11.385], [6.755, 2.424, 11.623], [2.431, 1.623, 7.149], [10.278, 2.245, 7.594], [10.247, 1.148, 11.55], [7.456, 1.284, 10.734], [3.51, 1.493, 8.341], [5.62, 2.829, 5.702], [5.017, 1.381, 7.807], [7.418, 8.421, 12.682], [6.955, 4.017, 11.669], [8.871, 6.285, 6.043], [5.567, 6.156, 13.055], [0.619, 0.996, 10.179], [7.275, 6.494, 6.385], [6.954, 7.004, 13.315], [10.216, 8.363, 13.83], [2.263, 4.556, 7.639], [8.531, 4.134, 7.969], [6.187, 0.297, 10.45], [10.399, 9.663, 6.906], [6.222, 5.468, 5.63], [3.064, 0.186, 9.15], [3.746, 5.634, 9.537], [7.186, 9.444, 6.966], [6.713, 9.648, 13.562], [4.537, 10.61, 24.324], [8.018, 9.626, 20.494], [9.771, 8.56, 20.233], [9.773, 2.964, 22.322], [8.033, 8.17, 24.278], [8.039, 10.613, 24.326], [6.284, 4.212, 23.906], [6.33, 3.223, 20.114], [8.036, 1.553, 22.801], [9.695, 9.869, 18.601], [8.025, 1.804, 20.676], [4.534, 2.918, 24.273], [0.631, 0.891, 14.768], [4.539, 6.798, 22.8], [9.786, 0.434, 22.512], [4.532, 4.32, 20.45], [4.533, 5.361, 24.332], [1.013, 9.619, 20.339], [2.779, 2.958, 22.321], [1.039, 5.357, 24.336], [9.781, 8.212, 22.32], [6.288, 0.435, 22.509], [2.85, 7.155, 18.749], [6.322, 9.908, 18.622], [7.535, 0.77, 16.048], [2.733, 3.229, 20.178], [9.815, 7.135, 18.798], [8.425, 4.429, 12.265], [6.288, 9.463, 23.898], [6.282, 2.961, 22.318], [4.537, 5.825, 19.104], [8.034, 5.362, 24.336], [9.822, 3.238, 20.207], [2.761, 3.951, 14.92], [1.029, 2.915, 24.276], [9.783, 4.212, 23.91], [6.334, 8.436, 20.184], [6.288, 5.682, 22.516], [4.553, 9.634, 20.331], [8.036, 6.801, 22.806], [4.563, 7.096, 20.687], [6.609, 1.995, 18.529], [2.79, 9.46, 23.899], [1.04, 6.795, 22.803], [8.076, 0.586, 19.036], [2.792, 4.676, 18.583], [2.795, 8.207, 22.314], [8.028, 2.919, 24.279], [4.543, 8.168, 24.272], [9.787, 5.685, 22.524], [2.735, 8.506, 20.205], [4.536, 1.549, 22.798], [1.087, 5.866, 19.045], [1.058, 7.115, 20.672], [8.013, 7.065, 20.603], [9.916, 4.615, 18.684], [1.044, 8.166, 24.27], [8.029, 4.33, 20.36], [2.787, 5.68, 22.513], [9.787, 9.464, 23.904], [1.093, 4.388, 20.496], [10.029, 6.969, 14.675], [1.037, 10.607, 24.329], [7.985, 5.784, 18.904], [0.947, 0.614, 18.788], [4.54, 1.75, 20.458], [2.784, 0.432, 22.51], [1.035, 1.547, 22.803], [2.785, 4.211, 23.906], [0.994, 1.818, 20.638], [6.288, 8.21, 22.314], [3.488, 2.808, 13.671], [9.186, 4.271, 14.045], [0.896, 0.96, 16.728], [7.758, 8.525, 15.926], [7.663, 2.953, 14.344], [0.842, 6.104, 16.844], [0.395, 0.436, 12.797], [5.166, 2.139, 15.422], [6.222, 4.647, 18.589], [9.015, 8.551, 12.796], [2.165, 6.243, 14.495], [2.791, 9.962, 18.649], [2.47, 2.068, 18.59], [1.304, 3.412, 16.852], [6.232, 7.103, 18.7], [8.45, 6.008, 16.862], [4.51, 0.471, 18.877], [6.826, 2.618, 16.039], [9.791, 7.303, 16.638], [9.724, 1.912, 18.688], [2.54, 1.321, 14.298], [6.475, 9.689, 15.49]]}, "run_times": ["melt and quench of 2 cells with the learned potential PET-MAD, 64 runs (166 atoms): 2,461 to 4,590 s each on 4 vCPUs (AMD EPYC, Intel Xeon).", "r²SCAN relaxation, 128 runs (166 atoms): 135 to 1,340 s each on 16 vCPUs (AMD EPYC, Intel Xeon).", "HSE06 single point, 3 runs (166 atoms): 553 to 999 s each on 16 vCPUs (AMD EPYC, Intel Xeon)."]}